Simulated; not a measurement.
{"formula": "NiBrF2", "space_group": "R-3m", "property": "magnetic ground state among collinear orders", "method": {"name": "r²SCAN+U+rVV10 (U = 2.4 eV on Ni)", "program": "dft", "known_error": "On oxides and halides with a U in our tests, it told rightly whether a magnet has a net moment or is an antiferromagnet in 158 of 184, missed measured ordered moments by 0.3 μB on average, and gave an order to 10 of 11 that really have none. Its competing phases and elements may have used any of our builds. Put on one zero, their energies agreed within 0.13 meV per atom in nine of ten, but about one magnetic run in fifty ended in another state."}, "notes": ["The moments are spins alone, and a site's is that within a sphere whose radius is about 0.4 of its atom's shortest bond.", "The polarisation is averaged over about 0.1 eV.", "Moments that are too large can reverse the polarisation's sign, as they do in iron."], "caution": "Some of these results are doubtful; see the notes after them.", "structure": {"cell": {"a": 3.031, "c": 26.075}, "sites": [["Ni", "3a", 0, 0, 0], ["Br", "3b", 0, 0, 0.5], ["F", "6c", 0, 0, 0.3712]], "relaxed_in": "r²SCAN+U+rVV10 (U = 2.4 eV on Ni)", "starting_structure": "a calculated one from the Alexandria database"}, "values": {"magnetic_order": "ferromagnetic", "kind_of_order_is_decided_in_this_method": false, "net_moment_μB_per_formula_unit": 2.0, "magnetisation_T": 0.34, "site_moments_μB": {"Ni": 1.75, "F": 0.1}, "spin_polarisation_at_fermi_level_percent": 0, "list_of_orders": [{"order": "spins opposed in none of the Ni–Ni pairs at 3.03 Å and all at 8.87 Å", "energy_meV_per_magnetic_atom": 0.0}, {"order": "spins opposed in none of the Ni–Ni pairs at 3.03 Å and half at 8.87 Å", "energy_meV_per_magnetic_atom": 0.0}, {"order": "parallel spins", "energy_meV_per_magnetic_atom": 0}, {"order": "spins opposed in 1/3 of the Ni–Ni pairs at 3.03 Å and 1/6 at 8.87 Å", "energy_meV_per_magnetic_atom": 1.6}]}, "ground_state": {"method": "r²SCAN+U+rVV10", "program": "dft", "energy_above_hull_meV_per_atom": 218}, "notes_on_the_results": {"notes": ["By their coarse meshes of k-points, the list's energies can be several meV off.", "The magnetic order is undecided, since the lowest states are too close to rank with confidence. One of them has opposed spins and no net moment, and the values are for another.", "This is the lowest state found from eight collinear starts. The list's distances and energies, per Ni, are from rougher runs with fewer k-points, on the structure relaxed from parallel spins. With the two compared states relaxed and with the full k-points, the best other state lies within 0.1 meV per Ni of it. The list leaves out further states, from +3.6 up.", "The electrons with a U may settle in several states, and this is the lowest that a search found in this cell.", "The crystal comes out as a metal with its U, which suits insulators: a U favours moments, and an order of charges or orbitals that would open a gap can be missed."]}}